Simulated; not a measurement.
{"property": "binding of a point defect to a dislocation", "host": "BAs", "host_structure": "zinc-blende", "dislocation": "30° Shockley partial", "burgers_vector": "1/6⟨112⟩, 1.95 Å long", "line": "⟨110⟩", "glide_plane": "{111}", "core": "B core", "form": "glide set, with its core atoms paired along the line", "defect": "C in place of B", "series": ["Substitutes for B, and its vacancy, at the 30° Shockley partial (B core) in BAs, by defect", "C in place of B at the dislocations of BAs, by dislocation"], "definition": "The defect's energy in the perfect crystal less that at its best place found at the core, each over the same cell without it, so that a positive value means attraction. The defect is defined by the atoms added and removed, and may take any shape. The main value has the Fermi level at the middle of each method's own gap, and on each side the charge that HSE06 makes stable there, among those found. The cores' own bands keep their filling.", "cell": "A periodic cell of 576 atoms, 13.5 Å long along the line, has two straight dislocations of opposite sign, joined by a ribbon of intrinsic stacking fault. Each lies 16 Å from the nearest other, and the cell was strained to cancel its mean stress, except along the line. The two cores are chemically unlike, and can carry opposite charges, which shifts each one's electrostatic potential. One dislocation takes the defect.", "method": "Plane-wave PAW DFT in our DFT code, at 0 K, with no vibrations or spin–orbit coupling. Every run has a cutoff of 330 eV (the middle of its fade, and below the program's default for many elements), with our DFT code's larger frozen core for As, and Gaussian smearing of 0.01 eV. r²SCAN relaxed the structures, at its own lattice. The values in HSE06 and a dielectric-dependent r²SCAN hybrid (10.7% exact exchange, which is 1/ε∞ in r²SCAN) are single points on those. Each supercell's energy follows our DFT code's search for lower electronic states, magnetic ones included. The reference is a perfect supercell of 576 atoms with the same length along the line. Forces are under 0.02 eV/Å, at the k-point (¼, ¼, ¼). Charged cells have Kumagai and Oba's correction, with r²SCAN's static permittivity (a mean of 9.4), and the two cells are aligned by the potential at the atoms farthest from the cores. A charge counts only where our own test finds its carriers bound to the defect, and not spread through the cell or along a core. A carrier that only a hybrid's own relaxation would trap is missed.", "search": "At the core the learned potential PET-MAD made 62 relaxations, from unlike sites and from random leaps. At each charge of the main search another learned potential relaxed 41 starts. DFT relaxed 9 structures: the lowest of those and some sites picked for their strain or bonding, and at other charges its own lowest and some with a bond opened. The perfect crystal was searched likewise, with 6 in DFT.", "known_errors": "This kind of calculation missed its small check against measurements. In Si, r²SCAN binds neutral O 44% and neutral B 90% more strongly than measured, and neutral Au 53% more weakly, though measurements average over sites. A weaker check of sites, mostly against images of nitride alloys, passed with 9 of 10: in eight cases in GaN, AlN and diamond (four from one experiment) r²SCAN puts the solute on the observed side of the core, as its size alone would, and in GaN it picks the dislocation that gathers more Al, but not the one that gathers more Mg. Binding energies in other hosts, and the charge levels, are unchecked. In 15 repeats, a cell with 1.8 times the atoms changed r²SCAN's binding by 0.025 eV (3%) on average, and by up to 0.08 eV (20%) for a charged dopant in GaAs. In 5, a longer line changed it by 0.016 eV (1%) on average. In 29 random cases, two searches from different seeds, one twice as wide and neither with exchanges of atoms, gave main values within 0.05 eV in 25. For a vacancy and an interstitial in SiC they differed by 0.6 and 0.7 eV (19 and 66%). In 6 cases the energy at some charge differed by over 0.1 eV, so the other charges and the levels are less sure. On 67 bindings in 14 semiconductors, r²SCAN in VASP differed by 0.024 eV (2%) on average, and at most by 0.18 eV (43%), for Cu in InP. That leaves out five in which VASP ended in another spin state, and those in which it gave no value. In 58 tests of r²SCAN, PBEsol and RPBE on small cells, these settings gave forces within 0.5% of those at 600 eV with the default cores.", "doubts": ["A charged defect's binding here includes the electrostatic potential of a charged line, which depends on the distance to the other core, and in a real crystal on its screening.", "Some of these results are doubtful; see the notes after them."], "charge": {"at_the_core": 1, "in_the_perfect_crystal": 1}, "binding_energy_eV": {"r²SCAN": 0.91, "HSE06": 0.91, "dielectric-dependent r²SCAN hybrid": 0.92}, "agreement": "All find attraction. They span 0.01 eV, or 1% of their mean size.", "by_charge": {"+1": {"r²SCAN at the core": "1 B + 3 As at 1.73–2.15 Å, 0.0 μB", "r²SCAN in the perfect crystal": "4 As at 2.05 Å, 0.0 μB", "binding_eV": {"r²SCAN": 0.91, "HSE06": 0.91}}, "0": {"r²SCAN at the core": "changes the other dislocation's bonds, probably by passing carriers to it", "r²SCAN in the perfect crystal": "4 As at 2.07 Å, 1.0 μB"}, "−1": {"r²SCAN at the core": "changes the other dislocation's bonds, probably by passing carriers to it", "r²SCAN in the perfect crystal": "4 As at 2.08 Å, 0.0 μB, and metastable, as freeing carriers to a band gains 0.06 eV"}, "−3": {"r²SCAN at the core": "not calculated", "r²SCAN in the perfect crystal": "leaves electrons in a band"}}, "charge_levels": {"about": "Transitions between the charges that count, in eV above the perfect crystal's valence edge, so with no shallow, hydrogen-like ones. HSE06 has only the charges that r²SCAN makes stable, or nearly so, in or near its gap, at the core or in the crystal. The core's are given only within the window in which the clean core stays neutral, as judged by the clean array's bands and by opening a bond to trap two carriers.", "r²SCAN": {"crystal's_gap": 1.4, "in_the_perfect_crystal": {"+1/0": 1.22}, "window": [0.11, 0.7], "at_the_core": "none found", "binding_eV_with_the_Fermi_level_at_the_window's_ends": [0.91, 0.91]}, "HSE06": {"crystal's_gap": 1.84, "in_the_perfect_crystal": {"+1/0": 1.65}, "window": [0.12, 1.16], "at_the_core": "none found", "binding_eV_with_the_Fermi_level_at_the_window's_ends": [0.91, 0.91]}}, "by_place": {"about": "r²SCAN's binding at each unlike place that it relaxed, with the charge +1 there and in the perfect crystal.", "columns": ["x from the core's middle (Å)", "y", "the clean site's volume (% over the crystal's)", "nearest atoms", "binding (eV)"], "rows": [[0.2, 0.5, -8.0, "1 B + 3 As at 1.73–2.15 Å", 0.91], [0.1, 0.5, -7.4, "1 B + 3 As at 1.73–2.13 Å", 0.89], [-0.9, 3.2, -6.3, "4 As at 1.97–2.05 Å", 0.67], [1.6, -2.5, 6.6, "4 As at 2.06–2.14 Å", 0.02], [-8.7, 8.5, 0.0, "4 As at 2.05–2.06 Å", -0.01, "between the dislocations"]]}, "structures_in_r²SCAN": {"about": "Of the main states. Atoms are given in Å from the guest, with z along the line, and at the core y normal to {111}. The crystal's nearest neighbours are 2.07 Å apart. A Löwdin charge depends on its basis, and suits only a comparison of the two places.", "clean_core": {"period_ang": 6.77, "in_6.77_ang_of_line": {"rings_of_3_4_5_or_7_atoms": {"5": 3}, "atoms_without_their_four_usual_neighbours": {"B bonded to 3 As and 1 B": 2}}, "shortest_and_longest_bonds_ang": {"B–As": [2.0, 2.19], "B–B": [1.82, 1.82]}, "least_and_greatest_bond_angle_deg": [87, 130]}, "at_the_core": {"ang_from_the_core's_middle": 0.5, "side": "the extra half-plane's (compressed)", "clean_site's_Voronoi_volume_percent_over_the_crystal's": -8.0, "clean_site's_neighbours": {"As": 3, "B": 1}, "electron's_potential_energy_at_the_clean_site_over_the_far_atoms'_eV": 0.84, "nearest_atoms": "1 B + 3 As at 1.73–2.15 Å", "ang_off_its_site": 0.03, "host_atoms_that_moved_over_0.3_bonds": 0, "Lowdin_charge_e": -0.51, "moment_added_to_the_cell_muB": 0.0, "charge_correction_eV": 0.09, "atoms": ["C 0.00 0.00 0.00", "B -0.08 0.00 -1.73", "As 1.71 -0.88 0.43", "As -0.02 1.92 0.71", "As -1.71 -0.84 0.99", "B -2.88 -0.20 -0.60", "B -1.04 2.70 -0.84", "As -1.84 -0.88 -2.21", "B 2.78 -0.22 -1.20", "As -0.05 1.94 -2.48", "B 1.90 2.59 0.66", "B 1.47 -2.97 0.15", "As 1.60 -0.88 -2.81", "B 2.58 -0.18 2.23", "As -2.92 1.88 -0.70", "As 2.85 1.88 -1.06", "B -1.56 -2.91 1.40", "As -0.54 -3.63 -0.19", "B -0.97 2.51 2.54"]}, "in_the_perfect_crystal": {"nearest_atoms": "4 As at 2.05 Å", "ang_off_its_site": 0.0, "host_atoms_that_moved_over_0.3_bonds": 0, "Lowdin_charge_e": -0.61, "moment_added_to_the_cell_muB": 0.0, "charge_correction_eV": 0.09, "atoms": ["C 0.00 0.00 0.00", "As -1.93 -0.68 0.00", "As 0.00 2.05 0.00", "As 0.97 -0.68 1.68", "As 0.97 -0.68 -1.68", "B -0.98 2.74 1.70", "B -2.91 0.01 -1.70", "B -0.98 2.74 -1.70", "B -2.91 0.01 1.70", "B 0.97 -2.76 1.67", "B -1.93 -2.76 0.00", "B 0.97 -2.76 -1.67", "B 2.93 0.01 1.67", "B 2.93 0.01 -1.67", "B 1.96 2.74 0.00", "B -0.01 0.01 3.37", "B -0.01 0.01 -3.37"]}}, "notes_on_the_results": {"doubts": ["In r²SCAN the clean cell would itself take up charge at that Fermi level, so the neutral line isn't the true reference there."]}, "run_times": ["r²SCAN relaxation of the host alone in the dipole's cell, with a search for lower electronic states, in our DFT code (576 atoms): 33 s on one H100.", "a search of a defect's sites and shapes, with the learned potential PET-MAD, 2 runs (576 atoms): 211 to 447 s each on 16 vCPUs (AMD EPYC).", "r²SCAN relaxation of the defect in the dipole's cell, with a search for lower electronic states, in our DFT code, 9 runs (576 atoms): 21 to 45 s each on one H100.", "relaxations with a learned potential, and not DFT, 7 runs (576 atoms): 3 to 5 s each on one shared H100.", "HSE06 single point of the defect in the dipole's cell, with a search for lower electronic states, in our DFT code, 2 runs (576 atoms): 36 to 37 s each on one H100.", "HSE06 single point of the host alone in the dipole's cell, with a search for lower electronic states, in our DFT code (576 atoms): 39 s on one H100.", "r²SCAN relaxation of carriers that the clean core traps, in the dipole's cell, with a search for lower electronic states, in our DFT code, 2 runs (576 atoms): 32 to 42 s each on one H100.", "dielectric-dependent r²SCAN hybrid single point of the defect in the dipole's cell, with a search for lower electronic states, in our DFT code (576 atoms): 45 s on one H100.", "dielectric-dependent r²SCAN hybrid single point of the host alone in the dipole's cell, with a search for lower electronic states, in our DFT code (576 atoms): 48 s on one H100.", "r²SCAN relaxation of the host alone in the perfect supercell, with a search for lower electronic states, in our DFT code (576 atoms): 20 s on one H100.", "r²SCAN relaxation of the defect in the perfect supercell, with a search for lower electronic states, in our DFT code, 6 runs (576 atoms): 23 to 52 s each on one H100.", "HSE06 single point of the defect in the perfect supercell, with a search for lower electronic states, in our DFT code, 3 runs (576 atoms): 35 to 54 s each on one H100.", "HSE06 single point of the host alone in the perfect supercell, with a search for lower electronic states, in our DFT code (576 atoms): 38 s on one H100.", "dielectric-dependent r²SCAN hybrid single point of the defect in the perfect supercell, with a search for lower electronic states, in our DFT code (576 atoms): 46 s on one H100.", "dielectric-dependent r²SCAN hybrid single point of the host alone in the perfect supercell, with a search for lower electronic states, in our DFT code (576 atoms): 47 s on one H100."]}